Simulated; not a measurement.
{"material": "amorphous SiO₂/largely crystalline HfO₂ with an oxide layer of 50% Sr and 50% Y", "family": "dipole layers between amorphous silica and largely crystalline hafnia", "design": {"dopant": "Sr", "codopant": "Y", "share": 50}, "added_cations_1e14_per_cm2": {"Sr": 3.63, "Y": 3.63}, "method": "Learned potentials made this structure. NEP89 quenched the two films, and PET-MAD relaxed them, and then, with every mass set to 25 u, melted the middle of the stack at 5000 K, held it at 3200 K for 4.5 ps, cooled it to 1400 K in 9 ps and then to 100 K, and relaxed it. r²SCAN at 500 eV (PAW, Γ point, dipole correction) then relaxed it for up to 12 steps, towards 0.12 eV/Å. Atoms tagged 0 stayed where the potentials put them, and those tagged 2 moved as one body. The undoped stacks' and crystalline oxides' values were calculated beforehand in the DFT code, with the same PAW files. A threshold shift is the vacuum step of a blank, which is the same stack with a layer of HfO₂, less this stack's.", "check_against_measurements": "This method missed its check: for six elements, differences between mean shifts were 0.32 V off, where 0.25 was allowed and predicting no change gives 0.44. That supports a large change's direction, and not its size. The other quantities are unchecked. Measured with Sr alone, in other stacks: the most negative of five caps of unknown dose (Kirsch et al., Applied Physics Letters, 2008), whose shifts were 0.25 to 0.6 V in size (Sivasubramani et al., VLSI Symposium 2007). Measured with Y alone, in other stacks: −0.14 V for 0.1 nm of its oxide, and −0.22 V for 0.7 nm (Zheng et al., IEEE Transactions on Electron Devices, 2022).", "limits": "There is no silicon channel, gate metal or fixed charge, and the layer was put at the interface by hand. The potentials have no explicit long-range electrostatics. PET-MAD's energies favour large dipoles more than r²SCAN's do, so it probably exaggerates differences between layers. The slab's free faces can set its gap. The melt's height is fixed by an assumed volume for each oxide, which the added thickness mostly repeats.", "note": "This is one small glass. Its step scatters from glass to glass by 0.6 to 1.2 V, depending on the layer, so only the mean of many is a prediction. A state's shares are as the DFT code divides it among the atoms, and another division would give other shares.", "zero_of_the_shifts": "The blank only adds HfO₂ to HfO₂, which should shift nothing, yet its vacuum step lies 0.26 ± 0.05 V from that of the stack with no layer, for an unknown cause. So the zero of these shifts is unsure by about that much, and those from the blank were mostly more negative than the measured ones.", "threshold_shift_of_all_cells_V": {"mean": -0.611, "standard_error": 0.078, "cells": 128, "mean_from_the_stack_with_no_layer": -0.346}, "r2SCAN": {"vacuum_step_hafnia_less_silica_eV": -0.061, "slab_gap_eV": 3.768, "highest_filled_state_shares": {"O": 0.95, "Si": 0.0, "Hf": 0.02, "Y": 0.02, "Sr": 0.01}, "lowest_empty_state_shares": {"O": 0.67, "Si": 0.22, "Hf": 0.01, "Y": 0.01, "Sr": 0.09}, "threshold_shift_V": -1.565, "largest_force_left_eV_per_angstrom": 0.111, "dopants": {"Sr": {"effective_coordination_number": 4.7, "oxygen_bond_angstrom": 2.515, "share_of_its_oxygens_on_Si": 0.81, "share_of_its_oxygens_on_Hf": 0.24}, "Y": {"effective_coordination_number": 4.88, "oxygen_bond_angstrom": 2.236, "share_of_its_oxygens_on_Si": 0.2, "share_of_its_oxygens_on_Hf": 0.75}}, "Si_O_Si_bridges": 44, "oxygens_on_one_Si": 9, "O_O_bonds": 0}, "structure_from_the_learned_potentials": {"cell_angstrom": [10.5, 10.5, 29.0], "elements": "O Si O O O O O O O O O O O Si Si Si O O Si Si O O O O Si Si O Si Si O Si O Si O O O O Si O Si Si O O O Si O O O O O Si O O O O O O O Si O Si O Si O O Si Si Si Si O O O O Hf O O O Hf O O O Hf O O Hf O O Hf Hf O O Hf O O O O Hf O O O O Hf Hf O Hf O Hf Hf O Hf O O O Hf O O Hf O O Hf O O O Hf Hf O Hf O O O O Hf Hf O O Hf O O O O O Hf O O O O Y Y O O Sr O Sr Y O O O Y Sr O Sr O", "tags": "100110001110111100110010000011100110110001111101011010011110000111001100121121222111221122211111122121222221211212221121221121112212211221112221111111111111111111", "positions_angstrom": [[8.337, 8.011, 12.434], [8.002, 7.991, 5.99], [7.133, 3.147, 7.361], [7.342, 4.075, 13.086], [0.842, 5.092, 9.976], [8.863, 3.274, 5.453], [6.727, 7.056, 5.603], [1.797, 2.548, 8.44], [7.943, 6.53, 9.44], [4.328, 4.816, 12.407], [1.382, 5.148, 12.501], [3.029, 1.208, 6.526], [0.168, 1.678, 10.425], [6.259, 1.311, 11.046], [2.533, 0.376, 13.806], [2.919, 5.84, 12.668], [7.755, 9.486, 5.328], [6.931, 1.698, 5.104], [4.769, 4.138, 10.963], [4.052, 8.559, 12.322], [6.109, 5.636, 7.736], [7.339, 0.576, 7.464], [3.336, 1.673, 14.321], [2.779, 5.827, 8.342], [5.842, 5.8, 6.149], [6.678, 1.872, 8.231], [9.803, 2.257, 7.909], [6.895, 0.259, 5.906], [4.886, 9.243, 9.544], [9.737, 4.21, 14.306], [0.269, 5.625, 11.427], [10.271, 7.116, 8.121], [10.006, 3.238, 6.59], [3.732, 8.83, 10.642], [5.829, 5.245, 10.322], [5.298, 10.439, 5.908], [2.925, 6.25, 10.914], [10.486, 1.139, 11.931], [10.113, 4.796, 7.036], [2.876, 5.554, 6.742], [8.895, 7.682, 8.78], [7.128, 1.958, 9.781], [1.716, 10.012, 14.874], [5.659, 10.475, 10.225], [8.928, 3.8, 12.979], [9.272, 9.7, 16.404], [8.03, 8.326, 7.575], [3.471, 3.931, 10.008], [1.516, 6.285, 6.157], [5.253, 2.638, 11.331], [9.522, 8.522, 11.524], [4.183, 9.732, 8.074], [9.968, 10.041, 12.022], [0.881, 2.665, 5.941], [4.234, 6.1, 6.018], [9.292, 8.752, 9.909], [3.07, 7.444, 13.0], [1.376, 1.13, 12.775], [2.468, 5.188, 9.798], [3.01, 3.944, 6.548], [10.464, 6.344, 6.697], [6.355, 4.455, 5.334], [4.367, 0.51, 7.111], [0.161, 7.295, 11.412], [0.846, 0.034, 8.505], [6.333, 6.324, 9.185], [2.219, 2.569, 6.86], [7.271, 3.165, 5.748], [0.504, 1.543, 8.821], [5.659, 7.82, 9.256], [9.401, 7.14, 5.691], [5.075, 1.674, 8.014], [5.813, 2.407, 18.262], [9.224, 10.137, 23.468], [4.019, 2.09, 20.213], [7.304, 4.919, 19.666], [5.724, 8.673, 22.075], [7.671, 3.353, 18.495], [2.224, 0.896, 21.888], [2.225, 3.422, 22.076], [7.474, 0.93, 23.844], [3.616, 5.746, 16.023], [8.611, 6.899, 17.714], [7.49, 2.148, 20.265], [7.473, 7.555, 22.364], [3.972, 6.181, 23.836], [4.077, 7.469, 20.161], [3.801, 3.206, 18.521], [2.224, 10.138, 23.469], [3.975, 8.989, 23.896], [9.222, 0.891, 21.885], [5.764, 0.797, 19.665], [7.588, 10.205, 19.578], [5.417, 5.838, 15.15], [9.658, 4.499, 18.867], [7.496, 7.428, 20.263], [9.684, 5.369, 16.045], [3.974, 0.931, 23.839], [2.224, 8.671, 22.077], [5.551, 8.06, 12.562], [5.725, 6.147, 21.883], [9.081, 6.264, 19.653], [3.974, 2.306, 22.369], [9.224, 3.416, 22.08], [5.724, 4.89, 23.465], [7.471, 3.741, 23.894], [3.972, 7.557, 22.366], [0.524, 3.068, 18.348], [7.473, 8.989, 23.891], [4.163, 8.725, 18.44], [2.211, 1.789, 18.167], [0.475, 3.738, 23.894], [6.778, 8.357, 15.794], [5.725, 10.14, 23.468], [9.226, 8.668, 22.076], [0.471, 6.179, 23.844], [6.89, 6.467, 16.388], [0.473, 3.843, 16.523], [9.227, 6.14, 21.884], [2.119, 0.43, 19.669], [2.218, 6.145, 21.886], [3.975, 3.74, 23.894], [9.184, 1.966, 18.196], [9.269, 0.745, 19.847], [0.474, 7.551, 22.37], [0.493, 6.794, 16.067], [5.799, 6.224, 19.816], [0.29, 10.05, 19.532], [0.475, 8.988, 23.896], [7.473, 6.182, 23.836], [4.425, 4.904, 19.329], [2.224, 4.889, 23.468], [7.473, 2.303, 22.37], [3.819, 3.914, 16.567], [2.374, 9.523, 18.081], [0.474, 2.303, 22.368], [5.724, 3.423, 22.074], [0.358, 7.081, 20.109], [2.854, 5.307, 14.291], [0.492, 2.05, 20.242], [5.727, 0.897, 21.887], [9.224, 4.888, 23.468], [0.472, 0.928, 23.84], [2.019, 4.242, 18.939], [5.591, 10.05, 17.972], [6.817, 0.899, 12.46], [6.926, 6.382, 13.118], [0.777, 8.943, 16.512], [5.791, 7.211, 18.03], [8.217, 6.313, 14.855], [7.781, 9.762, 14.123], [9.378, 4.898, 11.789], [1.648, 8.558, 9.266], [2.303, 6.218, 19.564], [4.021, 10.092, 19.967], [9.494, 2.248, 12.65], [7.709, 4.498, 16.801], [7.681, 9.062, 17.684], [1.478, 3.249, 14.448], [3.591, 9.982, 12.929], [5.279, 3.065, 14.164], [3.12, 7.032, 17.494]]}, "structure_after_r2SCAN": {"cell_angstrom": [10.5, 10.5, 29.0], "elements": "O Si O O O O O O O O O O O Si Si Si O O Si Si O O O O Si Si O Si Si O Si O Si O O O O Si O Si Si O O O Si O O O O O Si O O O O O O O Si O Si O Si O O Si Si Si Si O O O O Hf O O O Hf O O O Hf O O Hf O O Hf Hf O O Hf O O O O Hf O O O O Hf Hf O Hf O Hf Hf O Hf O O O Hf O O Hf O O Hf O O O Hf Hf O Hf O O O O Hf Hf O O Hf O O O O O Hf O O O O Y Y O O Sr O Sr Y O O O Y Sr O Sr O", "tags": "100110001110111100110010000011100110110001111101011010011110000111001100121121222111221122211111122121222221211212221121221121112212211221112221111111111111111111", "positions_angstrom": [[8.348, 8.173, 12.35], [8.002, 7.991, 5.99], [7.133, 3.147, 7.361], [7.361, 4.132, 13.026], [0.856, 5.121, 9.953], [8.863, 3.274, 5.453], [6.727, 7.056, 5.603], [1.797, 2.548, 8.44], [7.936, 6.55, 9.451], [4.308, 4.851, 12.38], [1.405, 5.258, 12.445], [3.029, 1.208, 6.526], [0.168, 1.743, 10.38], [6.289, 1.336, 11.038], [2.655, 0.494, 13.693], [2.949, 5.953, 12.604], [7.755, 9.486, 5.328], [6.931, 1.698, 5.104], [4.772, 4.149, 10.968], [4.074, 8.632, 12.226], [6.109, 5.636, 7.736], [7.339, 0.576, 7.464], [3.432, 1.8, 14.205], [2.779, 5.827, 8.342], [5.842, 5.8, 6.149], [6.678, 1.872, 8.231], [9.803, 2.257, 7.909], [6.895, 0.259, 5.906], [4.904, 9.264, 9.533], [9.756, 4.274, 14.266], [0.271, 5.696, 11.381], [10.271, 7.116, 8.121], [10.006, 3.238, 6.59], [3.694, 8.902, 10.572], [5.832, 5.254, 10.311], [5.298, 10.439, 5.908], [2.958, 6.309, 10.86], [10.552, 1.215, 11.884], [10.113, 4.796, 7.036], [2.876, 5.554, 6.742], [8.895, 7.682, 8.78], [7.145, 1.975, 9.763], [1.829, 10.133, 14.748], [5.69, 10.488, 10.216], [8.948, 3.868, 12.953], [9.498, 10.02, 16.369], [8.03, 8.326, 7.575], [3.464, 3.942, 10.02], [1.516, 6.285, 6.157], [5.27, 2.65, 11.304], [9.551, 8.615, 11.453], [4.183, 9.732, 8.074], [10.059, 10.11, 11.953], [0.881, 2.665, 5.941], [4.234, 6.1, 6.018], [9.296, 8.815, 9.842], [3.053, 7.569, 12.911], [1.48, 1.206, 12.651], [2.479, 5.203, 9.798], [3.01, 3.944, 6.548], [10.464, 6.344, 6.697], [6.355, 4.455, 5.334], [4.367, 0.51, 7.111], [0.166, 7.36, 11.323], [0.861, 0.042, 8.489], [6.324, 6.336, 9.184], [2.219, 2.569, 6.86], [7.271, 3.165, 5.748], [0.507, 1.546, 8.803], [5.653, 7.831, 9.226], [9.401, 7.14, 5.691], [5.075, 1.674, 8.014], [6.03, 2.738, 17.995], [9.455, 10.568, 23.173], [4.228, 2.463, 19.932], [7.587, 5.282, 19.466], [5.955, 9.104, 21.78], [7.855, 3.717, 18.24], [2.455, 1.327, 21.593], [2.456, 3.852, 21.782], [7.706, 1.361, 23.549], [3.795, 6.054, 15.817], [8.762, 7.213, 17.444], [7.714, 2.547, 19.988], [7.704, 7.986, 22.07], [4.204, 6.612, 23.541], [4.317, 7.843, 19.886], [4.025, 3.572, 18.256], [2.456, 10.569, 23.175], [4.206, 9.42, 23.601], [9.453, 1.322, 21.59], [5.991, 1.166, 19.406], [7.813, 10.608, 19.368], [5.536, 6.278, 14.883], [9.881, 4.967, 18.306], [7.733, 7.841, 19.922], [9.838, 5.602, 15.96], [4.206, 1.362, 23.545], [2.456, 9.102, 21.782], [5.542, 8.036, 12.306], [5.956, 6.578, 21.588], [9.301, 6.626, 19.366], [4.205, 2.737, 22.074], [9.455, 3.847, 21.785], [5.956, 5.321, 23.17], [7.702, 4.172, 23.6], [4.204, 7.988, 22.072], [0.769, 3.432, 18.054], [7.704, 9.42, 23.596], [4.374, 9.097, 18.186], [2.445, 2.163, 17.889], [0.707, 4.169, 23.6], [7.022, 8.724, 15.587], [5.956, 10.57, 23.173], [9.457, 9.099, 21.782], [0.703, 6.61, 23.55], [7.07, 6.833, 16.12], [0.792, 4.156, 16.24], [9.459, 6.571, 21.589], [2.372, 0.827, 19.419], [2.45, 6.576, 21.591], [4.206, 4.171, 23.599], [9.398, 2.381, 17.913], [9.5, 1.149, 19.561], [0.705, 7.982, 22.075], [0.613, 7.037, 15.908], [6.041, 6.581, 19.541], [0.534, 10.462, 19.323], [0.706, 9.418, 23.601], [7.705, 6.613, 23.541], [4.67, 5.27, 19.045], [2.455, 5.32, 23.173], [7.704, 2.734, 22.075], [4.187, 4.223, 16.316], [2.594, 9.901, 17.868], [0.706, 2.734, 22.074], [5.955, 3.854, 21.779], [0.578, 7.46, 19.771], [2.88, 5.488, 14.224], [0.698, 2.491, 19.955], [5.958, 1.328, 21.593], [9.456, 5.319, 23.173], [0.703, 1.359, 23.545], [2.252, 4.629, 18.634], [5.817, 10.408, 17.731], [6.915, 0.964, 12.426], [6.992, 6.499, 12.958], [0.96, 9.143, 16.446], [5.967, 7.572, 17.766], [8.386, 6.529, 14.633], [8.187, 10.039, 14.076], [9.39, 4.962, 11.747], [1.66, 8.555, 9.244], [2.533, 6.592, 19.298], [4.257, 10.465, 19.719], [9.561, 2.308, 12.628], [7.735, 4.828, 16.573], [7.852, 9.344, 17.565], [1.556, 3.384, 14.211], [3.713, 10.083, 12.836], [5.407, 3.122, 14.248], [3.273, 7.402, 17.234]]}, "run_times": ["melt and quench of 2 cells with the learned potential PET-MAD, 64 runs (162 atoms): 1,998 to 7,492 s each on 4 vCPUs (AMD EPYC, Intel Xeon).", "r²SCAN relaxation, 128 runs (162 atoms): 122 to 1,138 s each on 16 vCPUs (AMD EPYC, Intel Xeon).", "HSE06 single point, 4 runs (162 atoms): 464 to 1,174 s each on 16 vCPUs (AMD EPYC, Intel Xeon)."]}